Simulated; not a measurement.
{"formula": "In3GaN4", "space_group": "Cm", "property": "core-level shift in X-ray photoemission", "of": {"line": "In 3d", "reference": "indium, in space group 139"}, "method": {"name": "r²SCAN without spin–orbit coupling, with a core electron taken out of one atom in a supercell of 64 atoms, and the valence electrons relaxed (ΔSCF). Our own script subtracts the reference crystal's result", "program": "VASP 6.6.1, with our DFT code and pydefect 0.10.1 for a charged supercell's images", "known_error": "In our tests on 31 lines of mostly covalent crystals with a gap and no oxygen or halogen, it missed the measured shifts by 0.3 eV on average, usually too high, and by about 0.9 in diamond, AlN and ZnS, while in ionic oxides most shifts were about 1 eV too high."}, "notes": ["The hole leaves the supercell charged. The screening part includes a correction of +0.25 eV for its periodic images, with the electrons' permittivity of 8.1 to 8.3 that our DFT code gives in r²SCAN.", "Counted from the valence band's top, as the known error's measurements of such crystals are too, a shift tells as much of that top as of the atom's charge. Counted from the Fermi level, as most spectra are, the line would lie higher by up to that top's real distance from the conduction band. The top is r²SCAN's, whose error differs between kinds of state, so a small shift between two crystals with unlike tops may be the functional's.", "The sites of In are numbered as the structure lists them, and a value without a site is the mean over its atoms.", "A positive shift is a higher binding energy than the reference's. The initial-state part is from the level's depth in the ground state, and the screening part is positive where the hole is screened less well than in the reference. Satellites, vibrations and surfaces are left out.", "The level's depth is from the crystal's own cell, and the screening part from two runs of the supercell with the same settings, with the hole and without. There the hole's atom is a species of its own, and the others may have softer PAW files.", "The reference was calculated at its measured structure."], "caution": "The crystal's structure or ground state is in some doubt; see the notes after the results.", "structure": {"cell": {"a": 12.681, "b": 3.449, "c": 5.992, "beta": 117.93}, "sites": [["In", "2a", 0, 0, 0], ["In", "2a", 0.2441, 0, 0.9068], ["In", "2a", 0.4888, 0, 0.4893], ["Ga", "2a", 0.7457, 0, 0.4176], ["N", "2a", 0.1947, 0, 0.2137], ["N", "2a", 0.4337, 0, 0.0975], ["N", "2a", 0.6827, 0, 0.6624], ["N", "2a", 0.9213, 0, 0.5933]], "relaxed_in": "r²SCAN", "starting_structure": "an ordered model of a disordered alloy, made by putting other elements into a structure from the Materials Project or the Crystallography Open Database and relaxing it with the learned potential PET-OMat"}, "values": {"binding_energy_from_the_valence_band_top_eV": 442.98, "binding_energy_shift_eV": -0.92, "initial_state_part_eV": -1.98, "screening_part_eV": 1.06, "binding_energy_from_the_valence_band_top_by_site_eV": {"In1": 442.95, "In2": 443.06, "In3": 442.94}, "binding_energy_shift_by_site_eV": {"In1": -0.95, "In2": -0.83, "In3": -0.96}, "initial_state_part_by_site_eV": {"In1": -2.0, "In2": -1.89, "In3": -2.03}, "screening_part_by_site_eV": {"In1": 1.06, "In2": 1.06, "In3": 1.07}, "counted_from": "the valence band's top", "reference_counted_from": "the Fermi level"}, "ground_state": {"method": "r²SCAN", "program": "our DFT code", "energy_above_hull_meV_per_atom": 47, "magnetic_order": "none"}, "notes_on_the_results": {"notes": ["The remaining notes are on the crystal's structure and ground state.", "Another structure of this formula, one from the Materials Project in space group P6_3mc, lies 26 meV per atom below the crystal.", "In r²SCAN, a gap as narrow as this crystal's is often half the real one, or less."]}, "run_times": {"this_property": ["Our DFT code, r²SCAN DFPT permittivity and Born charges with their ground state (8 atoms, 288 k-points, further k-points of its own for the field's response): 37 s on 16 vCPUs (AMD EPYC).", "pydefect, image-charge correction: 3 s on 4 vCPUs (AMD EPYC).", "Its runs, timed or not, include those on its reference."]}}